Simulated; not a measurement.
{"formula": "IrPtIn2", "space_group": "P4/mmm", "property": "orbital make-up of the electronic states", "method": {"name": "r²SCAN, with Löwdin's projections of the states", "program": "our DFT code", "known_error": "In our tests on 61 crystals, our DFT code and VASP agreed within 0.05 eV on a centre and 1 point on a share nine times in ten, but another choice of orbitals often changes a share by 10 to 60% of itself, and typically moves a centre by 0.1 eV, or by 0.3 for an early metal's d and 0.7 for a metal's p."}, "notes": ["Our DFT code projects the states on free atoms' orbitals, made orthogonal by Löwdin's method, and our own script averages over energy, so counts and shares are approximate.", "A shell's centre is the mean energy of the middle 80% of its filled states, over all its element's atoms, and its marks are the means around their 10% and 90% points. Its count includes its share of the bonds, so a formally empty shell has one too.", "Energies are from the Fermi level, and states are counted down to −12 eV, or −17 for In 5s and In 5p. A shell may have gaps between its marks, so its centre is a mean and needn't be a level. Weight in a distant band can pull a mark far out, and the centre too.", "Densities of states are of both spins, and are converged to about 5%, except beside narrow peaks and in dips. Those at the Fermi level are averaged over about 0.1 eV, so beside a steep edge they take in its tail.", "The rest of the states lies in shells that aren't named, such as most elements' outer s, or in no orbital, as between the atoms. Most metals' empty p shells aren't projected on, so their neighbours' counts and shares take in part of that weight.", "These states are calculated without spin–orbit coupling, which would split In 5p, Ir 5d and Pt 5d."], "values": {"filled_shells": {"Ir 5d": {"electrons_per_atom": 8.2, "centre_eV": -2.76, "lower_mark_eV": -5.1, "upper_mark_eV": -1.3}, "Pt 5d": {"electrons_per_atom": 9.1, "centre_eV": -3.6, "lower_mark_eV": -5.5, "upper_mark_eV": -2.0}, "In 5s": {"electrons_per_atom": 1.0, "centre_eV": -7.37, "lower_mark_eV": -10.1, "upper_mark_eV": -3.7}, "In 5p": {"electrons_per_atom": 2.1, "centre_eV": -4.79, "lower_mark_eV": -8.7, "upper_mark_eV": -1.3}}, "states_at_the_fermi_level_per_eV_per_atom": 0.23, "mean_states_per_eV_per_atom_in_ranges_from_the_fermi_level": {"−1.5 to 0 eV": 0.4, "−0.3 to 0 eV": 0.24, "0 to 0.3 eV": 0.24, "0 to 1.5 eV": 0.38}, "shares_at_the_fermi_level_percent": {"In 5p": 33, "Pt 5d": 25, "Ir 5d": 24, "In 5s": 6, "the rest": 13}, "states_at_the_fermi_level_per_eV_per_atom_of_its_element": {"Ir 5d": 0.22, "Pt 5d": 0.23, "In 5s": 0.026, "In 5p": 0.16}}, "structure": {"cell": {"a": 3.04, "c": 7.438}, "sites": [["Ir", "1a", 0, 0, 0], ["Pt", "1b", 0, 0, 0.5], ["In", "2h", 0.5, 0.5, 0.2418]], "relaxed_in": "r²SCAN", "starting_structure": "a calculated one from the Alexandria database"}, "ground_state": {"method": "r²SCAN", "program": "our DFT code", "energy_above_hull_meV_per_atom": 135, "magnetic_order": "none"}, "notes_on_the_results": {"notes": ["Within 1.5 eV of the Fermi level the density of states, per eV and atom and averaged over about 0.1 eV, is highest (0.94) at the lower end of that range. Within 1.5 eV of the Fermi level it is lowest (0.23) at the Fermi level."]}, "run_times": {"this_property": ["Our DFT code, r²SCAN single point with density of states (4 atoms, 720 k-points, 4,356-point k-mesh for the density of states): 32 s on 4 vCPUs (Intel Xeon)."]}}